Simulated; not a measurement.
{"formula": "TaNb14Ir", "space_group": "Cmmm", "property": "orbital make-up of the electronic states", "method": {"name": "r²SCAN, with Löwdin's projections of the states", "program": "our DFT code", "known_error": "In our tests on 61 crystals, our DFT code and VASP agreed within 0.05 eV on a centre and 1 point on a share nine times in ten, but another choice of orbitals often changes a share by 10 to 60% of itself, and typically moves a centre by 0.1 eV, or by 0.3 for an early metal's d and 0.7 for a metal's p."}, "notes": ["Our DFT code projects the states on free atoms' orbitals, made orthogonal by Löwdin's method, and our own script averages over energy, so counts and shares are approximate.", "A shell's centre is the mean energy of the middle 80% of its filled states, over all its element's atoms, and its marks are the means around their 10% and 90% points. Its count includes its share of the bonds, so a formally empty shell has one too.", "Energies are from the Fermi level, and states are counted down to −12 eV, or −17 for Ta 5d and Nb 4d. A shell may have gaps between its marks, so its centre is a mean and needn't be a level. Weight in a distant band can pull a mark far out, and the centre too.", "Densities of states are of both spins, and are converged to about 5%, except beside narrow peaks and in dips. Those at the Fermi level are averaged over about 0.1 eV, so beside a steep edge they take in its tail.", "The rest of the states lies in shells that aren't named, such as most elements' outer s, or in no orbital, as between the atoms. Most metals' empty p shells aren't projected on, so their neighbours' counts and shares take in part of that weight.", "These states are calculated without spin–orbit coupling, which would split Ir 5d and Ta 5d."], "values": {"filled_shells": {"Ta 5d": {"electrons_per_atom": 4.0, "centre_eV": -1.74, "lower_mark_eV": -3.7, "upper_mark_eV": -0.3}, "Nb 4d": {"electrons_per_atom": 4.2, "centre_eV": -1.74, "lower_mark_eV": -3.6, "upper_mark_eV": -0.3}, "Ir 5d": {"electrons_per_atom": 7.8, "centre_eV": -3.44, "lower_mark_eV": -4.3, "upper_mark_eV": -1.6}}, "states_at_the_fermi_level_per_eV_per_atom": 1.13, "mean_states_per_eV_per_atom_in_ranges_from_the_fermi_level": {"−1.5 to 0 eV": 1.36, "−0.3 to 0 eV": 1.4, "0 to 0.3 eV": 0.92, "0 to 1.5 eV": 0.67}, "shares_at_the_fermi_level_percent": {"Nb 4d": 78, "Ta 5d": 6, "Ir 5d": 2, "the rest": 14}, "states_at_the_fermi_level_per_eV_per_atom_of_its_element": {"Ta 5d": 1.09, "Nb 4d": 1.01, "Ir 5d": 0.34}}, "structure": {"cell": {"a": 6.552, "b": 9.321, "c": 9.258}, "sites": [["Ta", "2a", 0, 0, 0], ["Nb", "2c", 0.5, 0, 0.5], ["Nb", "2d", 0, 0, 0.5], ["Nb", "4e", 0.25, 0.25, 0], ["Nb", "4f", 0.25, 0.25, 0.5], ["Nb", "8n", 0, 0.2489, 0.2477], ["Nb", "8o", 0.2513, 0, 0.2456], ["Ir", "2b", 0.5, 0, 0]], "relaxed_in": "r²SCAN", "starting_structure": "a calculated one from the Alexandria database"}, "ground_state": {"method": "r²SCAN", "program": "our DFT code", "energy_above_hull_meV_per_atom": 15, "magnetic_order": "none"}, "notes_on_the_results": {"notes": ["Within 1.5 eV of the Fermi level the density of states, per eV and atom and averaged over about 0.1 eV, is highest (1.67) at the lower end of that range. Within 1.5 eV of the Fermi level it is lowest (0.44) at +0.75 eV."]}, "run_times": {"this_property": ["Our DFT code, r²SCAN single point with density of states (16 atoms, 196 k-points, 1,008-point k-mesh for the density of states): 42 s on 16 vCPUs (AMD EPYC)."]}}